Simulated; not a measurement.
{"fragment": "I", "formula": "I", "covered_by": "acac*, 3 in the cell, or 1.9 a nm²", "abbreviations": {"acac": "acetylacetonate, C5H7O2"}, "face": "Rh(111)", "about": "Part of a network of reactions for the thermal atomic layer deposition of Rh on itself. The slab was cut from the crystal at rev-vdW-DF2's lattice (a = 3.811 Å), and is 6.6 Å thick, with its lowest 50% of atoms held. In rev-vdW-DF2's tests of this slab with Cl, CO and an adatom, a finer k-mesh than the energies' moved an energy of adsorption by up to 0.01 eV (0.6%), a wider cell (where the site was the same) by 0.04 eV (2.1%), and more held layers by 0.06 eV (3.0%), where the percentages are of those energies' mean size. The clean slab has no moment in rev-vdW-DF2, but r²SCAN+rVV10 has a magnetic state that is 3 meV an atom lower, which isn't used.", "method": "Plane-wave PAW DFT in our DFT code. rev-vdW-DF2 made the structures and vibrations, from starts that learned potentials proposed, and r²SCAN+rVV10, optB88-vdW and RPBE are single points on those structures. optB88-vdW is close kin to rev-vdW-DF2, so their agreement shows little. RPBE has no dispersion, so it binds large fragments too weakly, to the slab and to each other. A star marks what is adsorbed. Energies are electronic, with no zero-point energy unless they say so. PET-MAD ran with D3 dispersion. The slab is Rh100, with its lowest 50 atoms held, in a cell of 1.57 nm² by 25 Å, with a dipole correction. Its k-mesh is 2×2 shifted for structures and 3×3 for energies, which are extrapolated from a Gaussian smearing of 0.2 eV. Each energy had a search for lower electronic states. rev-vdW-DF2's also tested for a magnet, and the other methods have spin only where it found one. In a bond or a structure the slab's atoms are marked (s) and the layer's (l), and z is from the slab's highest atom under the layer alone. Atoms count as bonded within 1.22 times the sum of their covalent radii plus 0.1 Å, and hollows of different stacking aren't told apart. Wavenumbers are with the slab held still, so by the reduced mass the stretch of a bond to one of its atoms is too low, by up to about half where that atom is much the lighter. The layer is held still too, so the stretch of a heavy atom's bond to one of its light atoms can be several times too low. The layer's copies are spectators, and whatever the equation names is added to them. Every structure has that same count, which stay whole on the slab but are arranged anew, and its energy is taken against the layer alone, as its own search arranged it, which needn't be the lowest way. What is added can squeeze the spectators into the rest of a small cell, which can cost more than on a wide face at this coverage. Only a metal atom that is added, bare or in a complex, may bond to spectators, and not if one of its ligands is their like. Any other bond to one counts as another species, and so as another step. Whether such a layer would form, or last at a process's temperature, isn't tested here.", "the_layer_alone_in_rev-vdW-DF2": {"copies_by_their_bonds": {"C to 1 Rh (×3); O to 1 Rh; O to 2 Rh": 3}}, "known_errors": ["Against 9 binding energies of H, O and small molecules on Ru, Rh and Ir, derived from measurements, the mean absolute error was 0.33 eV (29% of the mean size) in rev-vdW-DF2, 0.49 (43%) in r²SCAN+rVV10, 0.33 (29%) in optB88-vdW and 0.29 (25%) in RPBE. In rev-vdW-DF2, all of them were too strong. RPBE's error is mostly that of NH₃ and two alkanes, which it binds too weakly or not at all. In rev-vdW-DF2, 7 differences between them of over 0.2 eV (0.61 on average) were 25% off, and 100% had the right sign. So rev-vdW-DF2 missed our pass mark (0.2 eV and 25%, with differences under 50% off and 85% right in sign). Trends between faces are barely tested. No measured case had a halogen, a precursor or a large ligand, or was on Mo or a compound.", "That check is of clean faces. Among spectators only two values were checked, water's binding among O on Ru and CO's barrier to burning among O on Rh (with 0.44 of a layer, against the measured 0.5), and the mean absolute error was 0.18 eV (20% of the mean size) in rev-vdW-DF2, 0.33 (37%) in r²SCAN+rVV10, 0.18 (21%) in optB88-vdW and 0.27 (30%) in RPBE. These are too few for a pass.", "A lower arrangement may exist. A fragment that is no step's reactant has seldom had such a start.", "Of 161 random states and tops on covered faces, a search twice as long from another seed found one lower by over 0.1 eV for 29 (18%), by 1.12 eV at most, and only a higher one for 25. It found one for 1 of the 2 that had none.", "In 14 random cases with no spin in the narrower cells, VASP's r²SCAN+rVV10 gave the saddles' heights over their two ends within 0.008 eV of this program's on average (1.0% of their mean size), and 0.04 eV at worst."], "search": "The learned potential PET-MAD relaxed 73 starts, and then 32 changes to the lowest. Another learned potential relaxed the lowest again. DFT relaxed 4 of the proposed structures.", "reaction": "I(g) → I*", "its_energy_eV": {"covered": {"rev-vdW-DF2": -3.38, "r²SCAN+rVV10": -3.6, "optB88-vdW": -3.33, "RPBE": -2.39, "range": "1.21 eV, 38% of their mean size (0.27 eV without RPBE)", "signs": "agree"}, "clean": {"rev-vdW-DF2": -3.4, "r²SCAN+rVV10": -3.62, "optB88-vdW": -3.31, "RPBE": -2.64}}, "rise_from_the_clean_face_eV": {"rev-vdW-DF2": 0.02, "r²SCAN+rVV10": 0.02, "optB88-vdW": -0.01, "RPBE": 0.26, "range": "0.27 eV, of values near zero (0.03 eV without RPBE)", "signs": "too near zero to tell"}, "in_rev-vdW-DF2": {"bonded": "I to 3 Rh", "bonded_on_the_clean_face": "I to 3 Rh", "bonds_to_the_slab_Å": {"I1–Rh(s)": [2.67, 2.68, 2.68]}, "bader_charge_e": -0.01, "work_function_eV": {"the_layer_alone": 4.37, "with_it": 4.31}, "wavenumbers_cm-1": "68 77 127", "to_the_nearest_spectators_Å": ["I1–H(l) 3.23", "I1–O(l) 3.37", "I1–H(l) 3.43"], "structure_Å": "I1 0.00 0.00 2.00; Rh(s) -0.02 -1.61 -0.15; Rh(s) -1.38 0.78 -0.16; Rh(s) 1.37 0.79 -0.16; H(l) -2.97 0.87 2.93; O(l) 2.99 -1.55 1.92; H(l) -0.13 3.39 2.50"}, "notes": ["Some of the clean face's values are from a cell of another width."], "run_times": ["a search for a fragment's layers with the learned potential PET-MAD (226 atoms): 5,466 s on 16 vCPUs (AMD EPYC).", "anneals by molecular dynamics, and relaxations with a learned potential, and not DFT (142 atoms): 129 s on one shared H100.", "relaxations with a learned potential, and not DFT, 2 runs (142 to 143 atoms): 1 to 2 s each on one shared H100.", "rev-vdW-DF2 relaxation of a slab in our DFT code, 8 runs (142 to 143 atoms): 173 to 603 s each on 16 vCPUs (AMD EPYC, Intel Xeon).", "a run of our DFT code that needed more memory (142 atoms): 953 s on 16 vCPUs (AMD EPYC).", "rev-vdW-DF2 single point on a slab in our DFT code, with a search for lower electronic states (142 atoms): 484 s on 32 vCPUs (AMD EPYC).", "a search for a fragment's poses with the learned potential PET-MAD (101 atoms): 93 s on 16 vCPUs (Intel Xeon).", "a search for a fragment's poses among spectators with the learned potential PET-MAD (143 atoms): 359 s on 16 vCPUs (Intel Xeon).", "rev-vdW-DF2 single point on a slab in our DFT code, with a search for lower electronic states, 3 runs (142 to 143 atoms): 87 to 978 s each on 16 vCPUs (AMD EPYC).", "r²SCAN+rVV10 single point on a slab in our DFT code, with a search for lower electronic states, 2 runs (142 to 143 atoms): 516 to 1,188 s each on 16 vCPUs (AMD EPYC, Intel Xeon).", "optB88-vdW single point on a slab in our DFT code, with a search for lower electronic states, 2 runs (142 to 143 atoms): 153 to 176 s each on 16 vCPUs (AMD EPYC, Intel Xeon).", "RPBE single point on a slab in our DFT code, with a search for lower electronic states, 2 runs (142 to 143 atoms): 131 to 143 s each on 16 vCPUs (AMD EPYC).", "rev-vdW-DF2 force constants of an adsorbate by finite differences in our DFT code (143 atoms): 209 s on 16 vCPUs (AMD EPYC)."]}